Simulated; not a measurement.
{"formula": "BaYAgS3", "space_group": "Cmcm", "property": "refractive index and optical absorption", "method": {"name": "r²SCAN by independent particles, moved to HSE06's gap, without excitons, local fields, phonons or spin–orbit coupling", "program": "dft", "known_error": "In our tests on 54 crystals with direct gaps over 1.2 eV, it missed the refractive index measured below the gap by 3% on average, while Abbe numbers were about a quarter too high, and absorption near the edge was often only half the measured."}, "notes": ["The onsets share the error of HSE06's gap. In our tests on 80 compounds of Cu or Ag, HSE06 missed the measured gap by 0.35 eV on average, and was usually too narrow.", "Coordinates of k are in the reciprocal axes of the conventional cell.", "The remaining notes are on the crystal's structure and ground state.", "r²SCAN puts Cu's and Ag's filled d levels too high, so such a compound's gap is typically 0.6 to 1.1 eV too narrow, and can close."], "caution": "Some of these results are doubtful; see the notes after them.", "structure": {"cell": {"a": 4.129, "b": 13.731, "c": 10.35}, "sites": [["Ag", "4c", 0, 0.4682, 0.25], ["Ba", "4c", 0, 0.7462, 0.25], ["Y", "4a", 0, 0, 0], ["S", "4c", 0, 0.076, 0.25], ["S", "8f", 0, 0.3666, 0.05]], "relaxed_in": "r²SCAN", "starting_structure": "a calculated one from the Open Quantum Materials Database"}, "values": {"refractive_index_at_long_wavelengths": 2.4, "electronic_permittivity": 5.75, "refractive_index_at_589_nm": 2.53, "refractive_index_at_589_nm_by_polarisation": {"along a": 2.56, "along b": 2.49, "along c": 2.54}, "birefringence_at_long_wavelengths": 0.056, "birefringence_at_589_nm": 0.068, "abbe_number": null, "onset_of_direct_absorption_at_1_per_μm_eV": 3.07, "onset_above_band_gap_eV": 0.53, "onset_of_direct_absorption_at_10_per_μm_eV": 4.07, "direct_absorption_at_589_nm_per_μm": 0, "efficiency_of_an_ideal_solar_cell_0.5_μm_thick_by_direct_absorption_percent": 3.6}, "ground_state": {"method": "r²SCAN", "program": "dft", "energy_above_hull_meV_per_atom": 0, "magnetic_order": "none"}, "notes_on_the_results": {"notes": ["Every transition is moved up by 0.58 eV, which makes the least direct gap 2.82 eV, as in HSE06. The band gap in HSE06 is 2.54 eV, and without phonons nothing is absorbed between the two.", "The transition across r²SCAN's least direct gap, at the zone-boundary point k = (0, 1, 0), is forbidden or nearly so: its Kane energy 2|p|²/m is under 0.01 eV. The first transition at that point whose mean Kane energy is 1 eV or more lies 1.16 eV higher.", "Some polarisation reaches 1 per μm at 2.95 eV, and at 3.51 eV all of them do, a spread of 0.56 eV. By axis, it is first reached at 2.95 eV along a, 3.21 eV along b and 3.51 eV along c.", "Up to 10 eV, the mean ε₂, smoothed by 0.1 eV, has a peak of 11 at 4.7 eV.", "The mean index rises by 0.1124 from 656 to 486 nm, for an Abbe number of 13.6, which doesn't count, since with phonons the crystal would absorb some of that light across its indirect gap.", "Sunlight (AM1.5G) offers 5.7 mA/cm² above the band gap of 2.54 eV, of which a film 500 nm thick on a mirror, with no reflection at its front, absorbs 1.8 by direct transitions. With only the radiative loss of a perfect absorber with that gap, a film's efficiency would be 3.6%.", "The remaining notes are on the crystal's structure and ground state.", "The crystal's relaxation began in space group Pnma with 24 atoms in the primitive cell, and ended within 0.03 Å of the higher symmetry of space group Cmcm."]}, "run_times": {"this_property": ["HSE06 single point with band energies (12 atoms, 48 k-points, bands at 1 k-point): 18 s on 16 vCPUs (AMD EPYC).", "r²SCAN single point with independent-particle optics (12 atoms, 81 k-points, 132 bands, k·p interpolation between the k-points): 66 s on 4 vCPUs (AMD EPYC).", "r²SCAN single point with independent-particle optics (12 atoms, 81 k-points, 1 k-point for the optics, 42 empty bands): 20 s on 4 vCPUs (AMD EPYC).", "Together these used 11 vCPU-minutes."]}}